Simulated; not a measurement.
{"formula": "YNi4Zn2", "space_group": "I4/mmm", "property": "orbital make-up of the electronic states", "method": {"name": "r²SCAN, with Löwdin's projections of the states", "program": "our DFT code", "known_error": "In our tests on 61 crystals, our DFT code and VASP agreed within 0.05 eV on a centre and 1 point on a share nine times in ten, but another choice of orbitals often changes a share by 10 to 60% of itself, and typically moves a centre by 0.1 eV, or by 0.3 for an early metal's d and 0.7 for a metal's p."}, "notes": ["Our DFT code projects the states on free atoms' orbitals, made orthogonal by Löwdin's method, and our own script averages over energy, so counts and shares are approximate.", "A shell's centre is the mean energy of the middle 80% of its filled states, over all its element's atoms, and its marks are the means around their 10% and 90% points. Its count includes its share of the bonds, so a formally empty shell has one too.", "In our tests against measurement (in arXiv:1505.05245 and arXiv:2007.11150), r²SCAN put the d states of Zn and Cd 1.6 to 3.2 eV too high.", "Energies are from the Fermi level, and states are counted down to −12 eV, or −17 for Y 4d and Zn 3d. A shell may have gaps between its marks, so its centre is a mean and needn't be a level. Weight in a distant band can pull a mark far out, and the centre too.", "Densities of states are of both spins, and are converged to about 5%, except beside narrow peaks and in dips. Those at the Fermi level are averaged over about 0.1 eV, so beside a steep edge they take in its tail.", "The rest of the states lies in shells that aren't named, such as most elements' outer s, or in no orbital, as between the atoms. Most metals' empty p shells aren't projected on, so their neighbours' counts and shares take in part of that weight.", "The d shell of Y is wide enough to take in part of the neighbours' states, so its weight in the filled states and at the Fermi level can be too high."], "structure": {"cell": {"a": 6.189, "c": 4.918}, "sites": [["Y", "2a", 0, 0, 0], ["Ni", "8h", 0.3081, 0.3081, 0], ["Zn", "4d", 0, 0.5, 0.25]], "relaxed_in": "r²SCAN", "starting_structure": "a calculated one from the Alexandria database"}, "values": {"filled_shells": {"Y 4d": {"electrons_per_atom": 2.5, "centre_eV": -2.8, "lower_mark_eV": -5.8, "upper_mark_eV": -0.7}, "Ni 3d": {"electrons_per_atom": 9.0, "centre_eV": -1.62, "lower_mark_eV": -2.9, "upper_mark_eV": -0.5}, "Zn 3d": {"electrons_per_atom": 9.9, "centre_eV": -7.3, "lower_mark_eV": -7.8, "upper_mark_eV": -6.8}}, "states_at_the_fermi_level_per_eV_per_atom": 0.66, "mean_states_per_eV_per_atom_in_ranges_from_the_fermi_level": {"−1.5 to 0 eV": 1.67, "−0.3 to 0 eV": 0.86, "0 to 0.3 eV": 0.52, "0 to 1.5 eV": 0.47}, "shares_at_the_fermi_level_percent": {"Ni 3d": 67, "Y 4d": 10, "Zn 3d": 1, "the rest": 22}, "states_at_the_fermi_level_per_eV_per_atom_of_its_element": {"Y 4d": 0.45, "Ni 3d": 0.77, "Zn 3d": 0.017}}, "ground_state": {"method": "r²SCAN", "program": "our DFT code", "energy_above_hull_meV_per_atom": 100, "magnetic_order": "none"}, "notes_on_the_results": {"notes": ["Within 1.5 eV of the Fermi level the density of states, per eV and atom and averaged over about 0.1 eV, is highest (2.56) at −0.55 eV. It stays above half of that from −2.68 to −0.33 eV, which reaches beyond those 1.5 eV. Within 1.5 eV of the Fermi level it is lowest (0.37) at the upper end of that range."]}, "run_times": {"this_property": ["Our DFT code, r²SCAN single point with density of states (7 atoms, 9×9×9 k-mesh, 17×17×17 k-mesh for the density of states): 28 s on 16 vCPUs (Intel Xeon)."]}}